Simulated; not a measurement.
{"formula": "CaNb2Ru3", "space_group": "P4/mmm", "property": "plasma frequency and Fermi velocity", "method": {"name": "r²SCAN", "program": "The DFT code and BoltzTraP2 26.3.1", "known_error": "In our tests on 28 metals, its plasma frequencies missed the measured ones by 13% in the median and were mostly too high, most of all in the magnets Fe and FeSn, at 1.7 and 2.6 times the measured."}, "notes": ["BoltzTraP2 interpolated the bands from 1200 irreducible k-points. The sums over the Fermi surface are at 300 K, without spin–orbit coupling. The plasma frequency is Drude's, unscreened. All electrons are taken to have one mean free path λ, which isn't calculated. Correlations that make electrons heavier are left out."], "structure": {"cell": {"a": 3.185, "c": 10.195}, "sites": [["Ca", "1a", 0, 0, 0], ["Nb", "2g", 0, 0, 0.3385], ["Ru", "1d", 0.5, 0.5, 0.5], ["Ru", "2h", 0.5, 0.5, 0.2073]], "relaxed_in": "r²SCAN", "starting_structure": "a calculated one from the Alexandria database"}, "values": {"plasma_frequency_eV": 2.34, "rms_fermi_velocity_1e5_m_per_s": 3.34, "resistivity_times_mean_free_path_1e-16_ohm_m2": 34.3, "lowest_plasma_frequency_eV": 2.29, "highest_plasma_frequency_eV": 2.43, "resistivity_times_mean_free_path_along_best_axis_1e-16_ohm_m2": 34.1, "resistivity_times_mean_free_path_along_worst_axis_1e-16_ohm_m2": 34.3}, "ground_state": {"method": "r²SCAN", "program": "dft", "energy_above_hull_meV_per_atom": 9, "magnetic_order": "none"}, "notes_on_the_results": {"notes": ["The plasma frequency is 2.29 eV in the ab plane and 2.43 along c, with a root mean square of 2.34. On their own k-mesh, these sums have 0.32 states per eV and atom at the Fermi level.", "The resistivity times λ is 34.3 × 10⁻¹⁶ Ω m² in the ab plane and 34.1 along c, with a harmonic mean of 34.3."]}, "run_times": {"this_property": ["r²SCAN single point with band energies, 5 runs (6 atoms, 432 k-points): from 10 s (bands at 84 k-points) to 25 s (bands at 320 k-points) on 4 vCPUs (AMD EPYC), summing to 96 s.", "r²SCAN single point with band energies, 2 runs (6 atoms, 432 k-points): 10 s (bands at 462 k-points) and 15 s (bands at 1,200 k-points) on 16 vCPUs (AMD EPYC).", "BoltzTraP2, band interpolation and Boltzmann transport, 4 runs (6 atoms, 7 bands): from 6 s (84 irreducible k-points) to 11 s (1,200 irreducible k-points) on 4 vCPUs (AMD EPYC), summing to 32 s.", "Together these used 15 vCPU-minutes."]}}